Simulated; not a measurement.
{"formula": "Ba6Bi3O", "space_group": "Cmc2_1", "property": "orbital make-up of the electronic states", "method": {"name": "r²SCAN+rVV10, with Löwdin's projections of the states", "program": "our DFT code", "known_error": "In our tests on 61 crystals, our DFT code and VASP agreed within 0.05 eV on a centre and 1 point on a share nine times in ten, but another choice of orbitals often changes a share by 10 to 60% of itself, and typically moves a centre by 0.1 eV, or by 0.3 for an early metal's d and 0.7 for a metal's p."}, "notes": ["Our DFT code projects the states on free atoms' orbitals, made orthogonal by Löwdin's method, and our own script averages over energy, so counts and shares are approximate.", "A shell's centre is the mean energy of the middle 80% of its filled states, over all its element's atoms, and its marks are the means around their 10% and 90% points. Its count includes its share of the bonds, so a formally empty shell has one too.", "What a shell has below the lowest energy that is counted, as in the 2s bands of N, O and F, is left out, so its count can be short.", "Energies are from the Fermi level, and states are counted down to −12 eV, or −17 for Ba 5p and Bi 6s. A shell may have gaps between its marks, so its centre is a mean and needn't be a level. Weight in a distant band can pull a mark far out, and the centre too.", "Densities of states are of both spins, and are converged to about 5%, except beside narrow peaks and in dips. Those at the Fermi level are averaged over about 0.1 eV, so beside a steep edge they take in its tail.", "The rest of the states lies in shells that aren't named, such as most elements' outer s, or in no orbital, as between the atoms. Most metals' empty p shells aren't projected on, so their neighbours' counts and shares take in part of that weight.", "The empty d shell of Ba is projected on for the shares, and not for the counts.", "The d shell of Ba is wide enough to take in part of the neighbours' states, so its weight at the Fermi level can be too high.", "These states are calculated without spin–orbit coupling, which would split Ba 5p and Bi 6p.", "The remaining notes are on the crystal's structure and ground state.", "r²SCAN+rVV10 can give a metal moments that are too large, or that the real one lacks, and can choose the wrong order."], "structure": {"cell": {"a": 13.512, "b": 16.732, "c": 8.026}, "sites": [["Ba", "4a", 0, 0.0478, 0], ["Ba", "4a", 0, 0.2126, 0.4359], ["Ba", "8b", 0.1459, 0.2569, 0.9859], ["Ba", "8b", 0.1534, 0.4836, 0.4377], ["Bi", "4a", 0, 0.3767, 0.7173], ["Bi", "8b", 0.1783, 0.105, 0.6691], ["O", "4a", 0, 0.1859, 0.1195]], "relaxed_in": "r²SCAN+rVV10", "starting_structure": "a calculated one from the Alexandria database"}, "values": {"filled_shells": {"Ba 5p": {"electrons_per_atom": 5.9, "centre_eV": -14.56, "lower_mark_eV": -14.8, "upper_mark_eV": -14.2}, "Bi 6s": {"electrons_per_atom": 1.8, "centre_eV": -10.43, "lower_mark_eV": -11.0, "upper_mark_eV": -10.3}, "Bi 6p": {"electrons_per_atom": 4.8, "centre_eV": -1.92, "lower_mark_eV": -2.5, "upper_mark_eV": -1.5}, "O 2p": {"electrons_per_atom": 5.3, "centre_eV": -4.07, "lower_mark_eV": -4.1, "upper_mark_eV": -4.0}}, "states_at_the_fermi_level_per_eV_per_atom": 0.28, "mean_states_per_eV_per_atom_in_ranges_from_the_fermi_level": {"−1.5 to 0 eV": 0.2, "−0.3 to 0 eV": 0.23, "0 to 0.3 eV": 0.36, "0 to 1.5 eV": 0.9}, "shares_at_the_fermi_level_percent": {"Ba 5d": 69, "Bi 6p": 9, "Bi 6s": 2, "O 2p": 1, "the rest": 20}, "states_at_the_fermi_level_per_eV_per_atom_of_its_element": {"Ba 5d": 0.32, "Bi 6s": 0.02, "Bi 6p": 0.085, "O 2p": 0.022}}, "ground_state": {"method": "r²SCAN+rVV10", "program": "our DFT code", "energy_above_hull_meV_per_atom": 120, "magnetic_order": "ferromagnetic", "kind_of_order_is_decided_in_this_method": false}, "notes_on_the_results": {"notes": ["Within 1.5 eV of the Fermi level the density of states, per eV and atom and averaged over about 0.1 eV, is highest (1.48) at the lower end of that range. Unaveraged, it is under 0.002, as in a gap or a very light band, from about −1.27 to −0.72 eV."]}, "run_times": {"this_property": ["Our DFT code, r²SCAN+rVV10 single point with density of states, 2 runs (20 atoms, 80 k-points, 392-point k-mesh for the density of states, spin-polarised): 8.7 to 9.7 min each on 16 vCPUs (AMD EPYC).", "Of these, the runs added for the analysis of the shells (methods run: r²SCAN+rVV10) used 2.3 vCPU-hours.", "Of these, the runs added for the analysis of the Fermi level (methods run: r²SCAN+rVV10) used 2.6 vCPU-hours.", "A calculation may also rest on runs that weren't added for it."]}}